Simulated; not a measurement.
{"step": "IrF6* → IrF5* + F*", "covered_by": "O*, 8 in the cell, or 7.8 a nm²", "face": "Ir(111)", "about": "Part of a network of reactions for the thermal atomic layer deposition of Ir on itself. The slab was cut from the crystal at rev-vdW-DF2's lattice (a = 3.859 Å), and is 11.1 Å thick, with its lowest 67% of atoms held. In rev-vdW-DF2's tests of this slab with Cl, CO and an adatom, a finer k-mesh than the energies' moved an energy of adsorption by up to 0.02 eV (1.0%), a wider cell (where the site was the same) by 0.05 eV (2.3%), and more held layers by 0.06 eV (2.9%), where the percentages are of those energies' mean size.", "method": "Plane-wave PAW DFT in our DFT code. rev-vdW-DF2 made the structures and vibrations, from starts that learned potentials proposed, and r²SCAN+rVV10, optB88-vdW and RPBE are single points on those structures. optB88-vdW is close kin to rev-vdW-DF2, so their agreement shows little. RPBE has no dispersion, so it binds large fragments too weakly, to the slab and to each other. A star marks what is adsorbed. Energies are electronic, with no zero-point energy unless they say so. PET-MAD ran with D3 dispersion. The slab is Ir96, with its lowest 64 atoms held, in a cell of 1.03 nm² by 27.5 Å, with a dipole correction. Its k-mesh is 2×2 shifted for structures and 3×3 shifted for energies, which are extrapolated from a Gaussian smearing of 0.2 eV. Each energy had a search for lower electronic states. rev-vdW-DF2's also tested for a magnet, and the other methods have spin only where it found one. In a bond or a structure the slab's atoms are marked (s) and the layer's (l), and z is from the slab's highest atom under the layer alone. Atoms count as bonded within 1.22 times the sum of their covalent radii plus 0.1 Å, and hollows of different stacking aren't told apart. Wavenumbers are with the slab held still, so by the reduced mass the stretch of a bond to one of its atoms is too low, by up to about half where that atom is much the lighter. The layer is held still too, so the stretch of a heavy atom's bond to one of its light atoms can be several times too low. The layer's copies are spectators, and whatever the equation names is added to them. Every structure has that same count, which stay whole on the slab but are arranged anew, and its energy is taken against the layer alone, as its own search arranged it, which needn't be the lowest way. What is added can squeeze the spectators into the rest of a small cell, which can cost more than on a wide face at this coverage. Only a metal atom that is added, bare or in a complex, may bond to spectators, and not if one of its ligands is their like. Any other bond to one counts as another species, and so as another step. Whether such a layer would form, or last at a process's temperature, isn't tested here. Each reactant and product is at its lowest found, in a cell of its own with the whole layer. But IrF6* was sought by landing the free molecule, so a lower form may lie behind a barrier. A path may pass through such a form, and the values still count from the given one.", "the_layer_alone_in_rev-vdW-DF2": {"copies_by_their_bonds": {"O to 3 Ir": 8}}, "search": "The learned potential PET-MAD began 18 scans and 40 guesses with the bonds half made, tried tops in 112 further arrangements of the spectators, and refined the lowest. DFT tried 2 of its lowest paths, and a lower one may exist. Moves between sites, of the spectators too, are taken to be faster than the step.", "known_errors": ["Against 15 barriers of small molecules on Ru, Rh, Ir and NiAl, derived from measurements (three are those of functionals that match molecular beams, one of them RPBE), the mean absolute error was 0.41 eV (46% of the mean size) in rev-vdW-DF2, 0.50 (55%) in r²SCAN+rVV10, 0.35 (39%) in optB88-vdW and 0.16 (18%) in RPBE. On average rev-vdW-DF2 put the 7 from the gas 0.56 eV (77%) too low, the 5 splittings on the surface 0.29 eV (31%) too low and the 3 recombinations 0.28 eV (22%) too high. In rev-vdW-DF2, 29 differences between them of over 0.2 eV (0.87 on average) were 58% off, and 86% had the right sign. So rev-vdW-DF2 missed our pass mark (0.2 eV and 25%, with differences under 50% off and 85% right in sign). RPBE met it. Trends between faces are barely tested. No measured case had a halogen, a precursor or a large ligand, or was on Mo or a silicide.", "In all 26 whole reactions that were checked against tabulated enthalpies (of metal halides, carbonyls and RuO₄), all four methods put the way from the gaseous precursor to the film too far uphill, by a mean 1.6 to 1.9 eV a molecule (47% to 57% of the mean size). Their spread doesn't show this error, and how it's shared among the steps is unknown.", "That check is of clean faces. Among spectators only two values were checked, water's binding among O on Ru and CO's barrier to burning among O on Rh (with 0.44 of a layer, against the measured 0.5), and the mean absolute error was 0.18 eV (20% of the mean size) in rev-vdW-DF2, 0.33 (37%) in r²SCAN+rVV10, 0.18 (21%) in optB88-vdW and 0.27 (30%) in RPBE. These are too few for a pass.", "A lower arrangement may exist. A fragment that is no step's reactant has seldom had such a start.", "Of 161 random states and tops on covered faces, a search twice as long from another seed found one lower by over 0.1 eV for 29 (18%), by 1.12 eV at most, and only a higher one for 25. It found one for 1 of the 2 that had none.", "In 14 random cases with no spin in the narrower cells, VASP's r²SCAN+rVV10 gave the saddles' heights over their two ends within 0.008 eV of this program's on average (1.0% of their mean size), and 0.04 eV at worst."], "outcome": "The top is a saddle that was converged on DFT's forces, with a negative curvature along its mode. DFT relaxations from its two sides gave the structures before and after it. Those could stop at 0.05 eV/Å, so either may be a shelf and no true minimum.", "top_above_the_reactants_eV": {"covered": {"rev-vdW-DF2": 1.06, "r²SCAN+rVV10": 1.02, "optB88-vdW": 1.13, "RPBE": 1.44, "range": "0.42 eV, 36% of their mean size (0.11 eV without RPBE)"}, "clean": {"rev-vdW-DF2": 0.17, "r²SCAN+rVV10": 0.16, "optB88-vdW": 0.18, "RPBE": 0.47}}, "top_above_the_free_molecule_eV": {"covered": {"rev-vdW-DF2": -0.48, "r²SCAN+rVV10": -1.12, "optB88-vdW": -0.58, "RPBE": 1.17, "range": "2.29 eV, 273% of their mean size (0.64 eV without RPBE)", "signs": "differ, but only by RPBE's"}, "clean": {"rev-vdW-DF2": -2.17, "r²SCAN+rVV10": -2.75, "optB88-vdW": -2.34, "RPBE": -0.74}}, "rise_of_the_top_from_the_clean_face_eV": {"rev-vdW-DF2": 1.69, "r²SCAN+rVV10": 1.63, "optB88-vdW": 1.76, "RPBE": 1.91, "range": "0.28 eV, 16% of their mean size (0.13 eV without RPBE)", "signs": "agree"}, "entrance": "PET-MAD pressed the molecule through the layer onto the slab and lifted it off in several ways, and DFT relaxed only the highest point of the lowest one or two, with the height of its centre held and springs that keep its bonds from stretching far, which can raise it. A point whose layer then moved by over 0.8 Å is passed over, so the easiest way in may be lower. It lay 2.7 Å from the slab, and at -0.19 eV against the free molecule in rev-vdW-DF2. So no clear barrier over the gas was seen, but the potential may hide one further in. In rev-vdW-DF2 it takes 0.7 eV/Å to hold it there, so it's on a steep slope, and the top lies elsewhere.", "rates": {"about": "By transition-state theory, at kT/h over the highest in free energy of the top and the two sides, with no tunnelling, diffusion or count of equivalent paths. Where two fragments meet, a constant is per site, and is to be multiplied by both coverages. The adsorbate's atoms vibrate harmonically on a rigid slab, with imaginary modes and those under 50 cm⁻¹ raised to that, which understates the entropy of what is loosely bound. They leave out the layer's own vibrations and the entropy of its arrangements. The products apart have no energy here, so no rise to them is counted.", "°C": [200, 300, 400], "forward": {"rev-vdW-DF2_zero_point_change_to_the_top_eV": 0.0, "rev-vdW-DF2_prefactor_over_the_top_at_300_°C_per_s": "1.5e+12", "log10_rate_constant_per_s": {"rev-vdW-DF2": [0.9, 2.9, 4.2], "r²SCAN+rVV10": [1.3, 3.2, 4.5], "optB88-vdW": [0.2, 2.3, 3.8], "RPBE": [-3.2, -0.5, 1.4], "range": [4.5, 3.7, 3.1], "range_without_RPBE": [1.1, 0.9, 0.7]}}, "from_the_gas": {"about": "Of an ideal gas that is trapped at every collision, and then either leaves or takes this step, on 15 sites a nm². It assumes a free way to where the path begins, which may be a ready hole in the layer, so the real chance may be orders of magnitude lower.", "collisions_per_site_and_s_at_10_Pa": [4600.0, 4200.0, 3900.0], "log10_chance_per_collision_if_the_way_in_is_free": {"rev-vdW-DF2": [-0.1, -0.4, -0.8], "r²SCAN+rVV10": [0.0, 0.0, 0.0], "optB88-vdW": [0.0, -0.1, -0.3], "RPBE": [-17.1, -14.8, -13.1], "range": [17.1, 14.8, 13.1], "range_without_RPBE": [0.1, 0.4, 0.8]}}}, "in_rev-vdW-DF2": {"apart": {"IrF6*": "F to 1 Ir (×3)", "F*": "F to 1 Ir"}, "along_the_path": {"before": {"eV_against_the_top_on_the_structures_mesh": -0.11, "parting_Ir1–F4_Å": 2.19, "bonded": "Ir to 1 Ir; F to 1 Ir (×3)"}, "top": {"eV_against_the_top_on_the_structures_mesh": 0.0, "parting_Ir1–F4_Å": 2.68, "bonded": "Ir to 1 Ir; F to 1 Ir (×3)"}, "after": {"eV_against_the_top_on_the_structures_mesh": -0.11, "parting_Ir1–F4_Å": 3.28, "bonded": "Ir to 1 Ir; F to 1 Ir (×3)"}}, "at_the_top": {"bonds_to_the_slab_Å": {"Ir1–Ir(s)": [2.6], "F4–Ir(s)": [1.97], "F5–Ir(s)": [2.08], "F7–Ir(s)": [2.13]}, "own_bonds_Å": {"Ir1–F2": 1.88, "Ir1–F3": 1.88, "Ir1–F5": 2.14, "Ir1–F6": 1.88, "Ir1–F7": 2.1}, "bader_charge_e": -1.28, "bader_charges_e": {"Ir1": 1.79, "F2": -0.48, "F3": -0.44, "F4": -0.55, "F5": -0.57, "F6": -0.47, "F7": -0.56}, "work_function_eV": {"the_layer_alone": 6.22, "with_it": 7.46}, "wavenumbers_cm-1": "98i 59 65 99 113 115 128 178 186 209 227 237 270 317 366 398 426 498 611 617 635", "to_the_nearest_spectators_Å": ["F7–O(l) 2.57", "F2–O(l) 3.02", "F5–O(l) 3.12"], "structure_Å": "Ir1 0.00 0.00 2.53; F2 -0.66 1.59 3.28; F3 -0.82 -1.21 3.70; F4 1.43 2.17 1.87; F5 -2.05 -0.05 1.93; F6 1.69 0.10 3.35; F7 0.85 -1.85 2.02; Ir(s) 0.19 0.03 -0.06; Ir(s) 1.56 2.33 -0.10; Ir(s) -2.48 0.03 -0.10; Ir(s) 1.41 -2.29 0.02; O(l) 2.88 -3.11 1.09; O(l) -1.08 3.80 1.26; O(l) -2.46 -3.06 1.24"}}, "run_times": ["a search for a fragment's layers with the learned potential PET-MAD (114 atoms): 1,346 s on 16 vCPUs (AMD EPYC).", "anneals by molecular dynamics, and relaxations with a learned potential, and not DFT (104 atoms): 141 s on one shared H100.", "relaxations with a learned potential, and not DFT (104 atoms): 1 s on one shared H100.", "rev-vdW-DF2 relaxation of a slab in our DFT code, 4 runs (104 atoms): 69 to 109 s each on 16 vCPUs (AMD EPYC).", "rev-vdW-DF2 single point on a slab in our DFT code, with a search for lower electronic states, 3 runs (104 to 111 atoms): 40 to 1,432 s each on 16 vCPUs (AMD EPYC, Intel Xeon).", "a search for a fragment's poses with the learned potential PET-MAD (103 atoms): 430 s on 16 vCPUs (AMD EPYC).", "a search for a step's saddles with the learned potential PET-MAD, 2 runs (103 to 111 atoms): 902 to 2,063 s each on 16 vCPUs (AMD EPYC).", "a search for a fragment's poses among spectators with the learned potential PET-MAD (111 atoms): 692 s on 16 vCPUs (Intel Xeon).", "rev-vdW-DF2 search for a saddle and its ends in our DFT code, with the learned potential PET-MAD choosing the steps (111 atoms): 2,296 s on 16 vCPUs (Intel Xeon).", "r²SCAN+rVV10 single point on a slab in our DFT code, with a search for lower electronic states, 2 runs (104 to 111 atoms): 213 to 322 s each on 16 vCPUs (AMD EPYC).", "optB88-vdW single point on a slab in our DFT code, with a search for lower electronic states, 2 runs (104 to 111 atoms): 60 to 93 s each on 16 vCPUs (AMD EPYC).", "RPBE single point on a slab in our DFT code, with a search for lower electronic states, 2 runs (104 to 111 atoms): 47 to 129 s each on 16 vCPUs (AMD EPYC, Intel Xeon).", "rev-vdW-DF2 force constants of an adsorbate by finite differences in our DFT code, 2 runs (111 atoms): 561 to 1,310 s each on 16 vCPUs (Intel Xeon)."]}